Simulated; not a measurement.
{"formula": "Cs3MgSn2Cl9", "space_group": "P-3m1", "property": "Bader charges", "method": {"name": "r²SCAN+rVV10, with Bader's analysis of the density", "program": "our DFT code", "known_error": "In our tests on over 100 crystals, our DFT code's and VASP's mean charges of an element differed by 0.01 e in the median, and by about 0.3 e at most, in perchlorates, where our DFT code's match a calculation with all the electrons."}, "notes": ["Sites are numbered by element in the order of the structure's list, and are given only where an element's atoms differ by 0.05 e or more.", "A Bader charge is not an oxidation state: in a salt it's usually smaller, and in an alloy it also counts how the atoms share the space.", "Our own script averages the atoms' charges, and gives any maximum of the density on a bond between two like atoms of a non-metal or metalloid to those atoms.", "The values leave out spin–orbit coupling.", "The remaining notes are on the crystal's structure and ground state.", "The gap of a halide in r²SCAN+rVV10 is typically 25 to 35% too narrow, by our tests."], "structure": {"cell": {"a": 7.585, "c": 9.258}, "sites": [["Cs", "1a", 0, 0, 0], ["Cs", "2d", "1/3", "2/3", 0.3389], ["Mg", "1b", 0, 0, 0.5], ["Sn", "2d", "1/3", "2/3", 0.8212], ["Cl", "3e", 0.5, 0, 0], ["Cl", "6i", 0.1549, 0.8451, 0.6559]], "relaxed_in": "r²SCAN+rVV10", "starting_structure": "a calculated one from the Alexandria database"}, "values": {"mean_charges_e": {"Cs": 0.89, "Mg": 1.74, "Sn": 1.36, "Cl": -0.79}, "charges_of_unlike_sites_e": {"Cl1": -0.74, "Cl2": -0.82}, "mean_basin_volumes_Å3": {"Cs": 39.3, "Mg": 5.5, "Sn": 20.7, "Cl": 32.9}}, "ground_state": {"method": "r²SCAN+rVV10", "program": "our DFT code", "energy_above_hull_meV_per_atom": 23, "magnetic_order": "none"}, "run_times": {"this_property": ["Our DFT code, r²SCAN+rVV10 single point with Bader charges (15 atoms, 100 k-points): 35 s on 4 vCPUs (Intel Xeon)."]}}